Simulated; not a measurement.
{"formula": "GdTa3O9", "space_group": "P2_1/m", "property": "band gap and magnetic moments under pressure", "method": {"name": "r²SCAN, from cells of slightly less and more volume with the shape and atoms relaxed, at 0 K", "program": "dft", "known_error": "In our tests of r²SCAN on nine mostly stiff crystals without moments, the gap's dE/d ln V was on average 1.0 eV from the measured one and its dE/dP 7 meV per GPa, though a soft crystal's error per GPa can be many times that, and those tests say nothing of a magnet's slopes."}, "notes": ["The slopes leave out spin–orbit coupling, which can change them.", "The remaining notes are on the crystal's structure and ground state.", "In a wide-gap oxide of Ti, V, Nb, Ta, Mo or W, the gap in r²SCAN is typically 0 to 15% below the measured edge of absorption, by our tests.", "r²SCAN can choose the wrong magnetic order, or give one to a crystal that really has none."], "caution": "Some of these results are doubtful; see the notes after them.", "values": {"gap_slope_with_pressure_meV_per_GPa": null, "gap_slope_with_log_volume_eV": null, "least_direct_gap_slope_with_log_volume_eV": null, "log_moment_slope_with_log_volume": 0.02, "hydrostatic_bulk_modulus_GPa": 147}, "structure": {"cell": {"a": 5.313, "b": 7.485, "c": 8.223, "beta": 92.44}, "sites": [["Gd", "2e", 0.0338, 0.25, 0.4349], ["Ta", "2a", 0, 0, 0], ["Ta", "4f", 0.4729, 0.0074, 0.6984], ["O", "2e", 0.0947, 0.25, 0.9807], ["O", "2e", 0.3422, 0.25, 0.657], ["O", "2e", 0.4295, 0.25, 0.3122], ["O", "4f", 0.1506, 0.5613, 0.7855], ["O", "4f", 0.2616, 0.5409, 0.467], ["O", "4f", 0.3226, 0.5536, 0.1204]], "relaxed_in": "r²SCAN", "starting_structure": "a calculated one from the Materials Project"}, "ground_state": {"method": "r²SCAN", "program": "dft", "energy_above_hull_meV_per_atom": 0, "band_gap_eV": 3.85, "band_gap_with_spin_orbit_eV": 3.81, "magnetic_order": "antiferromagnetic", "kind_of_order_is_decided_in_this_method": false}, "notes_on_the_results": {"notes": ["With 2% less and more volume (steps of 0.02 in ln V), and the shape and atoms relaxed, in the same magnetic order, the pressure changes by +3.08 and −2.81 GPa, which is a bulk modulus of 147 GPa. Each 1% of volume changes a by 0.33%, b by 0.30% and c by 0.37%, and the angles too.", "The r²SCAN gap changes by +76 meV when squeezed and by −93 meV when stretched. Those make no single slope. The squeezed side alone gives a dE/d ln V of −3.79 eV and the stretched side −4.67, and neither counts as a result.", "The least direct gap changes by +42 meV when squeezed and by −50 meV when stretched. Those make no single slope. The squeezed side alone gives a dE/d ln V of −2.09 eV and the stretched side −2.52, and neither counts as a result.", "The integral of the spin density's size, which is 0.54 μB per atom, changes by −0.03% when squeezed and by +0.03% when stretched, so d ln m/d ln V is 0.02.", "The remaining notes are on the crystal's structure and ground state.", "Learned potentials relaxed some other structures of this formula and put them higher, and DFT didn't calculate them, so one may still be lower.", "The magnetic order is undecided, since the lowest states are too close to rank with confidence."]}, "run_times": {"this_property": ["r²SCAN relaxation in a fixed cell, 7 runs (26 atoms, 126 k-points, spin-polarised): from 65 s (2 steps) to 2.5 min (5 steps) on 16 vCPUs (AMD EPYC), summing to 13 min.", "r²SCAN single point with band energies, 3 runs (26 atoms, 126 k-points, spin-polarised): from 56 s (bands at 55 k-points) to 59 s (bands at 56 k-points) on 16 vCPUs (AMD EPYC), summing to 2.9 min.", "Together these used 4.2 vCPU-hours."]}}